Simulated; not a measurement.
{"formula": "Sc10Ge3Si3", "space_group": "P-62m", "property": "electric field gradients and quadrupole couplings", "method": {"name": "r²SCAN", "program": "dft", "known_error": "In our tests on 74 crystals, 83 quadrupole couplings of various elements lay typically 10% from the measured ones, and within 25% four times in five, though small ones can be far off."}, "notes": ["The gradients are for atoms at rest. Vzz is the tensor's principal value of largest size. A coupling is the size of eQVzz/h, for the isotope's tabulated quadrupole moment Q (Stone, IAEA, INDC(NDS)-0833, 2021). A site's number counts its element's sites in the structure's order."], "caution": "Some of these results are doubtful; see the notes after them.", "values": {"sites": {"Sc1": {"Vzz_1e21_V_per_m2": -2.31, "asymmetry": 0.59, "Vzz_axis": "at right angles to c (towards a neighbouring Ge)", "isotope": "45Sc", "quadrupole_coupling_size_MHz": 12.3, "highest_NQR_line_MHz": 2.53}, "Sc2": {"Vzz_1e21_V_per_m2": -2.8, "asymmetry": 0.74, "Vzz_axis": "at right angles to c (towards a neighbouring Si)", "isotope": "45Sc", "quadrupole_coupling_size_MHz": 14.9, "highest_NQR_line_MHz": 3.01}, "Sc3": {"Vzz_1e21_V_per_m2": -0.48, "asymmetry": 0.0, "Vzz_axis": "along c (towards a neighbouring Sc)", "isotope": "45Sc", "quadrupole_coupling_size_MHz": 2.57, "highest_NQR_line_MHz": 0.551}, "Ge": {"Vzz_1e21_V_per_m2": 8.49, "asymmetry": 0.04, "isotope": "73Ge", "quadrupole_coupling_size_MHz": 40.2, "highest_NQR_line_MHz": 6.7}, "Si": {"Vzz_1e21_V_per_m2": 3.14, "asymmetry": 0.09}}}, "structure": {"cell": {"a": 7.91, "c": 5.869}, "sites": [["Sc", "3f", 0.2415, 0, 0], ["Sc", "3g", 0.7585, 0, 0.5], ["Sc", "4h", "1/3", "2/3", 0.2529], ["Ge", "3f", 0.606, 0, 0], ["Si", "3g", 0.3934, 0, 0.5]], "relaxed_in": "r²SCAN", "starting_structure": "a guess, made by putting other elements into another crystal's structure, and relaxing or resizing it with learned potentials"}, "ground_state": {"method": "r²SCAN", "program": "dft", "energy_above_hull_meV_per_atom": 0, "magnetic_order": "none"}, "notes_on_the_results": {"notes": ["At Ge and Si, a coarser mesh of k-points may change the gradient by up to a quarter, or by 0.04 × 10²¹ V/m² where it is small."]}, "run_times": {"this_property": ["r²SCAN single point with electric field gradients, 2 runs (16 atoms): 14 s (441 k-points) and 20 s (704 k-points) on 16 vCPUs (AMD EPYC)."]}}